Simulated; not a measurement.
{"formula": "Cs2In4O7", "space_group": "P-31m", "property": "effective masses", "method": {"name": "r²SCAN without spin–orbit coupling or phonons, as the bare bands' conductivity masses, averaged over each edge's carriers at 300 K", "program": "The DFT code and BoltzTraP2 26.3.1", "known_error": "In our tests against HSE06 with spin–orbit coupling, r²SCAN's mean masses were 8% off for the electrons of 12 semiconductors and 13% off for the holes of nine, which were mostly too light."}, "notes": ["A carrier's mass is the harmonic mean over directions.", "The distance to the next band is the least at one k-point, among the states within 0.1 eV of the edge.", "The remaining notes are on the crystal's structure and ground state.", "The gap of an oxide of Zn, Cd, In or tetravalent Sn in r²SCAN is often half the real one."], "structure": {"cell": {"a": 5.729, "c": 7.468}, "sites": [["Cs", "2c", "1/3", "2/3", 0], ["In", "2d", "1/3", "2/3", 0.5], ["In", "2e", 0, 0, 0.2764], ["O", "1a", 0, 0, 0], ["O", "6k", 0.353, 0, 0.3413]], "relaxed_in": "r²SCAN", "starting_structure": "a calculated one, made by putting other elements into a structure from the Materials Project or the Crystallography Open Database and relaxing it with the learned potential PET-OMat"}, "values": {"electron_mass_mₑ": 0.27, "electron_density_of_states_mass_mₑ": 0.26, "effective_density_of_conduction_states_at_300_K_per_cm3": 3.4e+18, "conduction_bottom_at": "Γ", "distance_to_the_next_conduction_band_eV": 3.1, "hole_mass_mₑ": 2.0, "hole_masses_by_direction_mₑ": {"in the ab plane": 2.8, "along c": 1.2}, "hole_density_of_states_mass_mₑ": 7.7, "effective_density_of_valence_states_at_300_K_per_cm3": 5.4e+20, "valence_top_at": "M", "distance_to_the_next_valence_band_eV": 0.0}, "ground_state": {"method": "r²SCAN", "program": "dft", "energy_above_hull_meV_per_atom": 21, "magnetic_order": "none"}, "run_times": {"this_property": ["r²SCAN single point with band energies, 2 runs (13 atoms, 48 k-points): 6 s (bands at 6 k-points) and 13 s (bands at 40 k-points) on 4 vCPUs (Intel Xeon).", "r²SCAN single point with band energies, 4 runs (13 atoms, 48 k-points): from 6 s (bands at 236 k-points) to 13 s (bands at 320 k-points) on 16 vCPUs, summing to 34 s.", "BoltzTraP2, band interpolation and Boltzmann transport (13 atoms, 10 bands, 499 irreducible k-points): 54 s on 4 vCPUs (AMD EPYC).", "Together these used 14 vCPU-minutes."]}}